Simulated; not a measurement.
{"formula": "La4PdN2", "space_group": "Cmcm", "property": "relaxed structure and formation energy", "method": {"name": "r²SCAN", "program": "dft", "known_error": "On compounds other than oxides and halides in our tests, it missed measured formation enthalpies by 0.06 eV per atom and volumes by 1.6% on average. Its competing phases and elements may have used any of our builds. Put on one zero, their energies agreed within 0.13 meV per atom in nine of ten, but about one magnetic run in fifty ended in another state."}, "notes": ["A learned potential took the relaxation's first steps, and DFT finished it. No distortion of lower symmetry was looked for, except any that an order of spins or orbitals brings, so the crystal may be unstable against one.", "In our tests the cohesive energies of 22 transition metals missed by 0.4 eV per atom on average, and a compound carries its elements' errors in proportion.", "The states at the Fermi level are averaged over about 0.1 eV.", "A label such as La1 counts that element's sites, in the structure's order.", "The formation energy is relative to double hcp La, fcc Pd (ferromagnetic in r²SCAN, unlike the real metal; the moments lower that metal by about 10 meV per Pd atom) and N₂ molecules.", "Our list of phases has no other structure of this formula, so none was compared."], "structure": {"cell": {"a": 3.799, "b": 12.559, "c": 13.47}, "sites": [["La", "4a", 0, 0, 0], ["La", "4c", 0, 0.4329, 0.25], ["La", "8f", 0, 0.268, 0.6055], ["Pd", "4c", 0, 0.1097, 0.25], ["N", "8f", 0, 0.3674, 0.0611]], "relaxed_in": "r²SCAN", "before_relaxation": {"source": "a calculated one from the Alexandria database", "space_group": "Cmcm", "cell": {"a": 3.818, "b": 12.512, "c": 13.391}, "sites": [["La", "4a", 0, 0, 0], ["La", "4c", 0, 0.4291, 0.25], ["La", "8f", 0, 0.2713, 0.6056], ["Pd", "4c", 0, 0.1081, 0.25], ["N", "8f", 0, 0.3642, 0.0606]]}}, "values": {"formation_energy_eV_per_atom": -1.059, "energy_above_hull_meV_per_atom": 77, "cohesive_energy_eV_per_atom": 5.26, "band_gap_eV": 0.0, "states_at_fermi_level_per_eV_per_atom": 0.43, "unenhanced_sommerfeld_coefficient_mJ_per_K2_per_mol_of_atoms": 1.01, "density_g_per_cm3": 7.13, "volume_Å3_per_atom": 22.95, "magnetic_order": "antiferromagnetic", "kind_of_order_is_decided_in_this_method": true, "net_moment_μB_per_formula_unit": 0.0, "dimensions_of_bonding": 3, "is_polar": false, "nearest_neighbours_Å": {"La–N": 2.57, "La–Pd": 2.92}, "neighbours": {"La1": "4 N at 2.66 Å, 2 Pd at 3.64 Å and 12 La at 3.65 to 3.96 Å", "La2": "2 N at 2.67 Å, 2 Pd at 2.92 Å and 10 La (4 at 3.71, 2 at 3.80 and 4 at 3.96 Å)", "La3": "3 N (1 at 2.57 and 2 at 2.62 Å), 2 Pd at 3.12 Å and 10 La at 3.45 to 3.89 Å", "Pd": "8 La (2 at 2.92, 4 at 3.12 and 2 at 3.64 Å)", "N": "6 La at 2.57 to 2.67 Å [NLa₆ octahedron, angles 83 to 96°]"}, "shortest_distances_of_other_pairs_Å": {"Pd–Pd": 3.8}, "lowest_mixture_of_other_formulas": [{"formula": "La4N3", "space_group": "R-3m", "share_of_atoms": 0.5, "formation_energy_eV_per_atom": -1.336, "structure_is_from": "OQMD"}, {"formula": "La3PdN", "space_group": "Pnma", "share_of_atoms": 0.357, "formation_energy_eV_per_atom": -0.97, "structure_is_by_analogy": true}, {"formula": "LaPd", "space_group": "Cmcm", "share_of_atoms": 0.143, "formation_energy_eV_per_atom": -0.844, "structure_is_from": "the Materials Project"}], "energy_above_that_mixture_meV_per_atom": 77}, "notes_on_the_results": {"notes": ["The hull is built from a list of measured and predicted phases of these elements, in the same method. Most of those were relaxed by a learned potential and then loosely by DFT, which in a few left the potential's cell as it was. Unlike the crystal, the competing phases and elements weren't searched for opposed orders of spins that no one atom holds, which could lower some of them.", "Through its 4 N, La1 shares edges with 4 La, and corners with 12 La (La–N–La 92 to 175°). Through its 2 N, La2 shares corners with 10 La (La–N–La 89 to 169°). Through its 3 N, La3 shares edges with 3 La, and corners with 9 La (La–N–La 89 to 175°). That count leaves out Pd.", "Each spin is spread over several atoms or lies between them. The spin density's absolute value adds up to 1.91 μB per formula unit, and the moments within atomic spheres, without their signs, to 0.33. The state that counts as parallel spins has a net moment of 0.38 μB per formula unit, though part of that state's own spin density is opposed, so that its absolute value adds up to 0.79. DFT often gives a metal weak moments that the real one lacks, so this one's may not be real."]}, "run_times": {"relaxation_and_ground_state": ["The learned potential PET-MAD, first guess at the structure, which DFT may not use (14 atoms): 12 s on 4 vCPUs (Intel Xeon).", "r²SCAN single point, 2 runs (14 atoms): 22 s (108 k-points, light settings) and 43 s (40 k-points, spin-polarised) on 4 vCPUs (Intel Xeon).", "r²SCAN single point, 11 runs: from 13 s (14 atoms, 108 k-points, spin-polarised, light settings) to 2.5 min (14 atoms, 324 k-points, spin-polarised) on 16 vCPUs, summing to 6.2 min.", "r²SCAN relaxation, 3 runs (14 atoms): from 26 s (180 k-points, 8 steps) to 44 s (180 k-points, spin-polarised, 6 steps) on 16 vCPUs (AMD EPYC), summing to 1.7 min.", "r²SCAN single point, 18 runs (spin-polarised): from 43 s (14 atoms, 48 k-points, light settings) to 13 min (28 atoms, 48 k-points, light settings) on 4 vCPUs (Intel Xeon), summing to 84 min.", "r²SCAN single point (28 atoms, 162 k-points, spin-polarised): 4.1 min on 16 vCPUs (Intel Xeon).", "r²SCAN relaxation (28 atoms, 56 k-points, spin-polarised, 7 steps): 4.6 min on 4 vCPUs (Intel Xeon).", "r²SCAN single point with band energies (28 atoms, 162 k-points, bands at 94 k-points, spin-polarised): 3.9 min on 16 vCPUs (Intel Xeon).", "Together these used 10 vCPU-hours."]}}